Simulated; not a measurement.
{"formula": "FeAl6", "space_group": "Cmcm", "property": "surface energy and work function", "of": {"face": "(0 0 1)", "terminations": ["2 Al, with Al at 0.86 Å beneath it as cut", "Al, with FeAl2 at 1.32 Å beneath it as cut"]}, "method": {"name": "r²SCAN on a slab", "program": "dft", "known_error": "In our r²SCAN tests, work functions were 0.2 eV too low on average and up to 0.7 (37 faces of 16 crystals), and five elements' mean surface energies within 21% of measurement; compounds' are untested."}, "notes": ["The slab has no spin, so any moment that Fe would take up at the face is left out.", "The surface stress is rough: in our test on one face of a metal, it went from 0.8 to 1.9 N/m with the mesh and the thickness.", "The cut breaks 38.2 Al–Al (2.55 to 2.86 Å) and 8.5 Fe–Al (2.55 Å) bonds per nm², for the two new faces together.", "The slab's two sides differ, so its energy and stress are their means, and any pair of numbers is in the order of the terminations.", "The slab is bare and stoichiometric. A learned potential (PET-OMat) chose its cut and starting positions, from which r²SCAN relaxed it, with its middle held. A reconstruction may have been missed, and no other thickness was tried.", "The remaining notes are on the crystal's structure and ground state.", "r²SCAN puts the magnetic metals Cr, Fe and Co too low in energy beside many of their compounds, so one that has been made can seem unstable, most of all where that element is among its competing phases."], "values": {"mean_surface_energy_J_per_m2": 1.35, "work_function_eV": [4.59, 4.37], "mean_tensile_surface_stress_averaged_over_directions_N_per_m": 2.7, "outer_atoms_move_out_from_slab_middle_A": [{"Al": 0.01}, {"Al": -0.04}]}, "structure": {"cell": {"a": 7.378, "b": 6.392, "c": 8.706}, "sites": [["Fe", "4c", 0, 0.0388, 0.25], ["Al", "8e", 0.1767, 0, 0], ["Al", "8f", 0, 0.353, 0.0988], ["Al", "8g", 0.1819, 0.7088, 0.25]], "relaxed_in": "r²SCAN", "starting_structure": "a calculated one from the Materials Project", "slab": {"atoms": 28, "thickness_A": 17.4, "surface_cell": {"a": 4.88, "b": 4.88, "gamma": 98.2}}}, "ground_state": {"method": "r²SCAN", "program": "dft", "energy_above_hull_meV_per_atom": 6, "magnetic_order": "none"}, "notes_on_the_results": {"notes": ["Another cut of this face gives 1.42 J/m², as the mean of its two sides.", "Another cut of this face gives 1.43 J/m²."]}, "run_times": {"this_property": ["The learned potential PET-OMat, first guess at the structure, which DFT may not use (14 atoms): 10 s on 4 vCPUs (AMD EPYC).", "The learned potential PET-OMat, screening and relaxations of candidate slabs, 3 runs (at most 112 atoms): from 48 s (1 face) to 5.3 min (12 faces) on 16 vCPUs (AMD EPYC), summing to 7.3 min.", "r²SCAN relaxation in a fixed cell, 6 runs (cell with vacuum): from 54 s (28 atoms, 64 k-points, 4 steps) to 5.5 min (56 atoms, 32 k-points, 5 steps) on 16 vCPUs, summing to 17 min.", "r²SCAN single point, 11 runs: from 11 s (14 atoms, 1,152 k-points) to 3.2 min (56 atoms, 72 k-points, cell with vacuum) on 16 vCPUs, summing to 11 min.", "Together these used 9.4 vCPU-hours.", "These runs were for 6 cuts of its faces together."]}}